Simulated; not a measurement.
{"formula": "CsMn2O4", "space_group": "Pmmn", "property": "refractive index and optical absorption", "method": {"name": "r²SCAN+U by independent particles, moved to HSE06's gap, without excitons, local fields, phonons or spin–orbit coupling", "program": "dft", "known_error": "We have no test on magnets, and in our tests on 54 other crystals with direct gaps over 1.2 eV, it missed the refractive index measured below the gap by 3% on average."}, "notes": ["The onsets share the error of HSE06's gap. In our tests on 44 magnetic insulators of 3d metals, HSE06 missed the measured gap, mostly an edge of absorption, by 0.7 eV on average, and was usually too wide.", "Coordinates of k are in the reciprocal axes of the conventional cell.", "The remaining notes are on the crystal's structure and ground state.", "In our tests on oxides, the gap in r²SCAN with a U missed measured ones by 0.5 eV on average, and was about as often too wide as too narrow.", "r²SCAN+U can choose the wrong magnetic order, or give one to a crystal that really has none."], "caution": "Some of these results are doubtful; see the notes after them.", "values": {"refractive_index_at_long_wavelengths": 2.07, "electronic_permittivity": 4.27, "refractive_index_at_589_nm": 2.16, "refractive_index_at_589_nm_by_polarisation": {"along a": 2.29, "along b": 1.97, "along c": 2.21}, "birefringence_at_long_wavelengths": 0.265, "birefringence_at_589_nm": 0.312, "abbe_number": null, "onset_of_direct_absorption_at_1_per_μm_eV": 2.73, "onset_above_band_gap_eV": 0.46, "onset_of_direct_absorption_at_10_per_μm_eV": 4.07, "direct_absorption_at_589_nm_per_μm": 0, "efficiency_of_an_ideal_solar_cell_0.5_μm_thick_by_direct_absorption_percent": 5.8}, "structure": {"origin_choice": 2, "cell": {"a": 5.735, "b": 13.937, "c": 5.331}, "sites": [["Cs", "2a", 0.25, 0.25, 0.1372], ["Cs", "2b", 0.25, 0.75, 0.3956], ["Mn", "4c", 0, 0, 0], ["Mn", "4e", 0.25, 0.0021, 0.5014], ["O", "4e", 0.25, 0.0659, 0.8232], ["O", "4e", 0.25, 0.562, 0.1761], ["O", "8g", 0.0018, 0.5771, 0.6261]], "relaxed_in": "r²SCAN+U (U = 1.7 eV on Mn)", "starting_structure": "a guess, made by putting other elements into another crystal's structure, and relaxing or resizing it with learned potentials"}, "ground_state": {"method": "r²SCAN+U", "program": "dft", "energy_above_hull_meV_per_atom": 0, "magnetic_order": "ferromagnetic", "kind_of_order_is_decided_in_this_method": false}, "notes_on_the_results": {"notes": ["Every transition is moved up by 1.27 eV, which makes the least direct gap 2.28 eV, as in HSE06. That is also its band gap.", "The transition across r²SCAN+U's least direct gap, at the zone-boundary point k = (0, 0, 0.5), is forbidden or nearly so: its Kane energy 2|p|²/m is under 0.01 eV. The first transition at that point whose mean Kane energy is 1 eV or more lies 1.72 eV higher.", "Direct absorption that is under 1 per μm, but can still matter in a thick piece, begins at the least direct gap of 2.28 eV.", "Some polarisation reaches 1 per μm at 2.70 eV, and at 3.04 eV all of them do, a spread of 0.34 eV. By axis, it is first reached at 2.95 eV along a, 3.04 eV along b and 2.70 eV along c. In between, the strongest absorption falls back to 1.0 per μm, at 2.88 eV.", "Up to 9 eV, the mean ε₂, smoothed by 0.1 eV, has peaks of 0.65 at 3.1 eV, 0.54 at 3.6 eV, 4.9 at 5.0 eV and 4.2 at 7.5 eV.", "The mean index rises by 0.0924 from 656 to 486 nm, for an Abbe number of 12.6, which doesn't count, since the crystal absorbs at or near those wavelengths.", "Sunlight (AM1.5G) offers 9.3 mA/cm² above the band gap of 2.28 eV, of which a film 500 nm thick on a mirror, with no reflection at its front, absorbs 3.2. With only the radiative loss of a perfect absorber with that gap, a film's efficiency would be 5.8%. That is as uncertain as the absorption near the edge.", "The shift exceeds the gap that it corrects, so the strength of the absorption near the edge is uncertain. Where that absorption is strong, the index is uncertain too, even at long wavelengths. In a magnet one shift for all transitions is crude, and those within an ion's own shell, which colour many such crystals, are missing.", "The remaining notes are on the crystal's structure and ground state.", "The magnetic order is undecided, since the lowest states are too close to rank with confidence.", "The gap depends on the order: in r²SCAN+U and on the same k-points, another state, with opposed spins and no net moment, has a gap that is 0.11 eV wider."]}, "run_times": {"this_property": ["HSE06 single point with band energies (28 atoms, 18 k-points, bands at 6 k-points, spin-polarised): 97 s on 16 vCPUs (Intel Xeon).", "r²SCAN+U single point with independent-particle optics (28 atoms, 128 k-points, 269 bands, k·p interpolation between the k-points, spin-polarised): 3.6 min on 16 vCPUs (Intel Xeon).", "r²SCAN+U single point with independent-particle optics (28 atoms, 128 k-points, 1 k-point for the optics, 77 empty bands, spin-polarised): 2.8 min on 16 vCPUs (Intel Xeon).", "Together these used 2.1 vCPU-hours."]}}